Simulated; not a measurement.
{"formula": "LaAuSi", "space_group": "Immm", "property": "Mössbauer parameters", "of": {"nucleus": "197Au"}, "method": {"name": "r²SCAN", "program": "dft", "known_error": "Those of linear gold(I) were 11 to 38% too small, and those of square-planar gold(III) up to 1.9 mm/s off, most of all where the measured one is near zero."}, "notes": ["Spin–orbit coupling is left out, which can move the gradients at and beside Au. In our tests it moved some heavy elements' by next to nothing, and Bi's in Bi₂Se₃ by over half.", "The line was fitted to shifts from −1.47 to +2.45 mm/s, so one outside that range may be further off."], "caution": "The crystal's structure or ground state is in some doubt; see the notes after the results.", "values": {"sites": {"Au": {"isomer_shift_mm_per_s": null, "quadrupole_splitting_mm_per_s": 5.15, "Vzz_1e21_V_per_m2": 48.5, "asymmetry": 0.06, "Vzz_axis": "along c"}}}, "structure": {"cell": {"a": 4.346, "b": 7.654, "c": 8.42}, "sites": [["La", "4i", 0, 0, 0.2623], ["Au", "4g", 0, 0.3154, 0], ["Si", "4h", 0, 0.3447, 0.5]], "relaxed_in": "r²SCAN", "starting_structure": "a calculated one from the Alexandria database"}, "ground_state": {"method": "r²SCAN", "program": "dft", "energy_above_hull_meV_per_atom": 14, "magnetic_order": "none"}, "notes_on_the_results": {"notes": ["The parameters are for atoms at rest. Velocities are for the γ ray of 77.3 keV. The splitting has the sign of eQVzz, for the ground level's tabulated quadrupole moment Q of +547 mb (Stone, IAEA, INDC(NDS)-0833, 2021).", "At Au the isomer shift comes out as +4.79 mm/s.", "By Löwdin's projections in the DFT code, Au's d orbitals hold 9.55 electrons, and dxy + dx²−y² − (dxz + dyz)/2 − dz² is −0.05, with z along the axis of Vzz. These counts move charge from anions to cations, so they compare only between sites with like neighbours, and to about 0.03 electron. A positive imbalance makes Vzz more positive, but uneven p orbitals, which aren't counted, often outweigh it.", "The isomer shift is against a source in Pt, from the density at the nucleus by a straight line that is fitted to the measured shifts of 12 sites. It misses those by nearly a fifth of their range, so the shift isn't given as a value.", "The remaining notes are on the crystal's structure and ground state.", "The crystal lies 14 meV per atom above another structure of this formula, one built by analogy with a form of YAuSi, in space group P6_3/mmc."]}, "run_times": {"this_property": ["r²SCAN single point with electric field gradients (6 atoms, 2,880 k-points): 2.0 min on 4 vCPUs (Intel Xeon).", "r²SCAN single point with electric field gradients on a coarser k-mesh as a check (6 atoms, 1,440 k-points): 28 s on 4 vCPUs (Intel Xeon).", "r²SCAN single point (6 atoms, 720 k-points): 44 s on 4 vCPUs (Intel Xeon).", "Together these used 13 vCPU-minutes."]}}